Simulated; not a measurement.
{"series": "Permittivity and gap: a (hkl) superlattice of anatase TiO₂ and GeO₂, with 1 and 1 planes of cations in turn, stress-free", "what_changes": "the layers' plane", "about": "These values are gathered from the members' own records, and the series may have further members that aren't given here. A pair of members is compared in the methods that have both. The methods disagree on it if two put it in opposite orders, each by more than any stated margin, and it's otherwise too close to tell if one is within that margin. Signs are counted likewise. A percentage is null where the mean size is within the margin. Agreement between methods doesn't show that they're right.", "quantities": [{"quantity": "1000 over the static permittivity normal to the layers", "methods_and_checks": ["DFT in VASP at 0 K, in small ordered cells, from structures that the learned potential PET-MAD proposed. Each functional has its own relaxations. A ferroelectric cell's permittivity is that of one frozen domain. So a dopant or strain that makes it more polar can lower it here, and yet raise it at room temperature, by bringing the Curie point nearer. No such permittivity has a check against measurements. Of the checks against measurements that bear on such cells, r²SCAN+rVV10 passed 1 and missed 2, as the members' records say. None was of a superlattice."], "members": [{"member": "(001)", "r²SCAN+rVV10": 77.3, "PBEsol": 76.1, "LDA": 78.5}, {"member": "(100)", "r²SCAN+rVV10": 50.1, "PBEsol": 48.3, "LDA": 54.4}], "agreement": {"margin": 0.7, "all methods": {"on_each_member's_sign": {"agree": 2, "disagree": 0}, "on_each_pair's_order": {"agree": 1, "disagree": 0}}, "PBEsol against r²SCAN+rVV10": {"on_each_member's_sign": {"agree": 2, "disagree": 0}, "on_each_pair's_order": {"agree": 1, "disagree": 0}, "mean_difference": -1.5, "mean_absolute_difference_as_percent_of_the_mean_size": 2.4, "mean_absolute_difference_in_changes_between_members_as_percent_of_their_mean_size": 2.2}, "LDA against r²SCAN+rVV10": {"on_each_member's_sign": {"agree": 2, "disagree": 0}, "on_each_pair's_order": {"agree": 1, "disagree": 0}, "mean_difference": 2.75, "mean_absolute_difference_as_percent_of_the_mean_size": 4.3, "mean_absolute_difference_in_changes_between_members_as_percent_of_their_mean_size": 11.4}}}, {"quantity": "1000 over the mean static permittivity", "methods_and_checks": ["DFT in VASP at 0 K, in small ordered cells, from structures that the learned potential PET-MAD proposed. Each functional has its own relaxations. A ferroelectric cell's permittivity is that of one frozen domain. So a dopant or strain that makes it more polar can lower it here, and yet raise it at room temperature, by bringing the Curie point nearer. No such permittivity has a check against measurements. Of the checks against measurements that bear on such cells, r²SCAN+rVV10 passed 1 and missed 2, as the members' records say. None was of a superlattice."], "members": [{"member": "(001)", "r²SCAN+rVV10": 59.5, "PBEsol": 57.7, "LDA": 61.9}, {"member": "(100)", "r²SCAN+rVV10": 50.2, "PBEsol": 48.4, "LDA": 55.4}], "agreement": {"margin": 0.6, "all methods": {"on_each_member's_sign": {"agree": 2, "disagree": 0}, "on_each_pair's_order": {"agree": 1, "disagree": 0}}, "PBEsol against r²SCAN+rVV10": {"on_each_member's_sign": {"agree": 2, "disagree": 0}, "on_each_pair's_order": {"agree": 1, "disagree": 0}, "mean_difference": -1.8, "mean_absolute_difference_as_percent_of_the_mean_size": 3.3, "mean_absolute_difference_in_changes_between_members_as_percent_of_their_mean_size": 0.0}, "LDA against r²SCAN+rVV10": {"on_each_member's_sign": {"agree": 2, "disagree": 0}, "on_each_pair's_order": {"agree": 1, "disagree": 0}, "mean_difference": 3.8, "mean_absolute_difference_as_percent_of_the_mean_size": 6.9, "mean_absolute_difference_in_changes_between_members_as_percent_of_their_mean_size": 30.1}}}, {"quantity": "the permittivity between fields of ±1 MV/cm normal to the layers", "methods_and_checks": ["DFT in VASP at 0 K, in small ordered cells, from structures that the learned potential PET-MAD proposed. Each functional has its own relaxations. Of the checks against measurements that bear on such cells, r²SCAN+rVV10 passed none and missed 1, as the members' records say. None was of a superlattice."], "members": [{"member": "(001)", "r²SCAN+rVV10": 12.9, "PBEsol": 13.1, "LDA": 12.7}, {"member": "(100)", "r²SCAN+rVV10": 19.9, "PBEsol": 20.7, "LDA": 18.4}], "agreement": {"margin": 0.6, "all methods": {"on_each_member's_sign": {"agree": 2, "disagree": 0}, "on_each_pair's_order": {"agree": 1, "disagree": 0}}, "PBEsol against r²SCAN+rVV10": {"on_each_member's_sign": {"agree": 2, "disagree": 0}, "on_each_pair's_order": {"agree": 1, "disagree": 0}, "mean_difference": 0.5, "mean_absolute_difference_as_percent_of_the_mean_size": 3.0, "mean_absolute_difference_in_changes_between_members_as_percent_of_their_mean_size": 8.6}, "LDA against r²SCAN+rVV10": {"on_each_member's_sign": {"agree": 2, "disagree": 0}, "on_each_pair's_order": {"agree": 1, "disagree": 0}, "mean_difference": -0.85, "mean_absolute_difference_as_percent_of_the_mean_size": 5.2, "mean_absolute_difference_in_changes_between_members_as_percent_of_their_mean_size": 18.6}}}, {"quantity": "the gap, in eV", "methods_and_checks": ["DFT in VASP at 0 K, in small ordered cells, from structures that the learned potential PET-MAD proposed. Each functional has its own relaxations, but for the hybrids and any G₀W₀, which are on the r²SCAN+rVV10 structures. Of the checks against measurements that bear on such cells, HSE06 passed 1 and missed none, as the members' records say. None was of a superlattice."], "members": [{"member": "(001)", "r²SCAN+rVV10": 2.83, "PBEsol": 2.51, "LDA": 2.51, "HSE06": 4.06, "dielectric-dependent hybrid": 4.21}, {"member": "(100)", "r²SCAN+rVV10": 2.52, "PBEsol": 2.2, "LDA": 2.33, "HSE06": 3.79, "dielectric-dependent hybrid": 3.93}], "agreement": {"margin": 0.02, "all methods": {"on_each_member's_sign": {"agree": 2, "disagree": 0}, "on_each_pair's_order": {"agree": 1, "disagree": 0}}, "PBEsol against r²SCAN+rVV10": {"on_each_member's_sign": {"agree": 2, "disagree": 0}, "on_each_pair's_order": {"agree": 1, "disagree": 0}, "mean_difference": -0.32, "mean_absolute_difference_as_percent_of_the_mean_size": 12.0, "mean_absolute_difference_in_changes_between_members_as_percent_of_their_mean_size": 0.0}, "LDA against r²SCAN+rVV10": {"on_each_member's_sign": {"agree": 2, "disagree": 0}, "on_each_pair's_order": {"agree": 1, "disagree": 0}, "mean_difference": -0.255, "mean_absolute_difference_as_percent_of_the_mean_size": 9.5, "mean_absolute_difference_in_changes_between_members_as_percent_of_their_mean_size": 41.9}, "HSE06 against r²SCAN+rVV10": {"on_each_member's_sign": {"agree": 2, "disagree": 0}, "on_each_pair's_order": {"agree": 1, "disagree": 0}, "mean_difference": 1.25, "mean_absolute_difference_as_percent_of_the_mean_size": 46.7, "mean_absolute_difference_in_changes_between_members_as_percent_of_their_mean_size": 12.9}, "dielectric-dependent hybrid against r²SCAN+rVV10": {"on_each_member's_sign": {"agree": 2, "disagree": 0}, "on_each_pair's_order": {"agree": 1, "disagree": 0}, "mean_difference": 1.4, "mean_absolute_difference_as_percent_of_the_mean_size": 52.1, "mean_absolute_difference_in_changes_between_members_as_percent_of_their_mean_size": 9.7}}}]}